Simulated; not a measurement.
{"material": "amorphous SiO₂/largely crystalline HfO₂ with an oxide layer of 75% P and 25% Y", "family": "dipole layers between amorphous silica and largely crystalline hafnia", "design": {"dopant": "P", "codopant": "Y", "share": 25}, "added_cations_1e14_per_cm2": {"P": 5.44, "Y": 1.81}, "method": "Learned potentials made this structure. NEP89 quenched the two films, and PET-MAD relaxed them, and then, with every mass set to 25 u, melted the middle of the stack at 5000 K, held it at 3200 K for 4.5 ps, cooled it to 1400 K in 9 ps and then to 100 K, and relaxed it. r²SCAN at 500 eV (PAW, Γ point, dipole correction) then relaxed it for up to 12 steps, towards 0.12 eV/Å. Atoms tagged 0 stayed where the potentials put them, and those tagged 2 moved as one body. The undoped stacks' and crystalline oxides' values were calculated beforehand in the DFT code, with the same PAW files. A threshold shift is the vacuum step of a blank, which is the same stack with a layer of HfO₂, less this stack's. Each film's order is measured by the strongest Bragg peak of its outermost 12 cations, which is 1 in a perfect crystal. With only that many atoms, even a glass has a sizeable peak by chance. They are mostly atoms that are held during the melt, so either film can be less ordered nearer the layer. A cell counts only if a chain of bonds to oxygen joins the silica to the hafnia. By our own rule, a bond is within 1.25 times the sum of two covalent radii, or 3.1 Å for Ag, Cd, Hg, Tl, Pb, Bi and Po. This test wasn't applied to the blank's cells, or to those of the check against measurements. In trials with P alone, no chain of bonds joined the silica to the hafnia in 3 of 16 cells. The shift of such a cell is that of two separate faces with the oxide between them, and not of a bonded gate stack.", "check_against_measurements": "This method missed its check: for six elements, differences between mean shifts were 0.32 V off, where 0.25 was allowed and predicting no change gives 0.44. That supports a large change's direction, and not its size. The other quantities are unchecked. No measured shift was compared for P. Measured with Y alone, in other stacks: −0.14 V for 0.1 nm of its oxide, and −0.22 V for 0.7 nm (Zheng et al., IEEE Transactions on Electron Devices, 2022).", "limits": "There is no silicon channel, gate metal or fixed charge, and the layer was put at the interface by hand. The potentials have no explicit long-range electrostatics. PET-MAD's energies favour large dipoles more than r²SCAN's do, so it probably exaggerates differences between layers. The slab's free faces can set its gap. The melt's height is fixed by an assumed volume for each oxide, which the added thickness mostly repeats.", "zero_of_the_shifts": "The blank only adds HfO₂ to HfO₂, which should shift nothing, yet its vacuum step lies 0.26 ± 0.05 V from that of the stack with no layer, for an unknown cause. So the zero of these shifts is unsure by about that much, and those from the blank were mostly more negative than the measured ones.", "threshold_shift_of_all_cells_V": {"mean": -0.42, "standard_error": 0.111, "cells": 114, "mean_from_the_stack_with_no_layer": -0.139}, "r2SCAN": {"vacuum_step_hafnia_less_silica_eV": -2.192, "slab_gap_eV": 3.958, "highest_filled_state_shares": {"O": 0.97, "Si": 0.0, "Hf": 0.01, "Y": 0.01, "P": 0.01}, "lowest_empty_state_shares": {"O": 0.4, "Si": 0.0, "Hf": 0.6, "Y": 0.0, "P": 0.0}, "threshold_shift_V": 0.334, "largest_force_left_eV_per_angstrom": 0.07, "dopants": {"P": {"effective_coordination_number": 3.96, "oxygen_bond_angstrom": 1.539, "share_of_its_oxygens_on_Si": 0.12, "share_of_its_oxygens_on_Hf": 0.71}, "Y": {"effective_coordination_number": 4.52, "oxygen_bond_angstrom": 2.245, "share_of_its_oxygens_on_Si": 0.4, "share_of_its_oxygens_on_Hf": 0.3}}, "strongest_Bragg_peak_of_the_outermost": {"Hf": 1.0, "Si": 0.59}, "fewest_bonds_to_cut_to_part_the_films": 5, "Si_O_Si_bridges": 45, "oxygens_on_one_Si": 6, "O_O_bonds": 0}, "structure_from_the_learned_potentials": {"cell_angstrom": [10.5, 10.5, 30.0], "elements": "O O Si O Si O O O O O Si Si O O O O O O O Si O O Si O O O O O Si O O O O Si O Si O Si O O Si O O O Si O O O Si O Si Si Si Si Si O O O O O O O O O Si Si Si Si O Si O Si Hf O O O Hf Hf O O O O O O Hf Hf O O O O O O O O O O O O O O O Hf Hf O O Hf Hf O O Hf Hf O O O Hf O O Hf Hf Hf O Hf O O O O O Hf O O Hf Hf O Hf O O O O Hf Hf O O Hf Hf O O O Y O Y O O P O O O O O P O P O O O O P O P P O", "tags": "00010011011110000011101100110101000001010110010010111111110011111000000011221221212122212111122122222211211112222122112211212112221121111212111211111111111111111111111111", "positions_angstrom": [[3.497, 2.172, 6.269], [4.709, 10.22, 8.596], [0.591, 2.062, 8.631], [7.314, 2.499, 9.397], [2.102, 1.363, 6.279], [1.678, 7.81, 5.171], [0.934, 2.191, 10.232], [3.925, 4.346, 12.68], [9.574, 1.588, 8.287], [8.776, 0.592, 10.559], [6.995, 4.061, 9.79], [9.947, 5.32, 14.276], [5.918, 4.458, 10.941], [1.025, 2.388, 5.614], [9.637, 4.157, 6.362], [4.038, 8.484, 5.823], [7.383, 0.137, 8.238], [5.687, 0.768, 6.429], [4.801, 8.295, 10.488], [4.702, 5.299, 11.69], [10.118, 6.256, 10.398], [10.448, 8.305, 8.904], [4.456, 0.996, 9.549], [8.412, 4.42, 10.511], [1.365, 6.654, 7.552], [8.922, 6.267, 7.983], [8.046, 7.813, 9.926], [2.302, 7.848, 9.829], [2.509, 8.99, 5.929], [9.351, 8.882, 11.907], [2.26, 10.498, 5.404], [2.927, 0.68, 9.933], [4.19, 7.248, 8.2], [8.236, 1.189, 9.106], [9.948, 6.637, 5.637], [6.011, 10.142, 7.57], [7.526, 5.428, 5.942], [3.808, 7.276, 9.747], [5.747, 3.474, 6.344], [4.403, 9.569, 12.707], [4.978, 2.168, 6.884], [8.179, 6.504, 12.172], [10.057, 4.847, 12.708], [4.911, 2.234, 8.527], [9.001, 5.64, 6.491], [6.769, 8.744, 12.145], [5.216, 6.1, 6.304], [1.629, 1.094, 7.828], [9.207, 5.443, 11.47], [0.963, 3.523, 7.991], [5.22, 8.303, 12.045], [9.374, 7.15, 9.249], [1.856, 1.102, 11.039], [4.427, 0.697, 12.484], [8.061, 7.995, 11.56], [3.822, 5.822, 10.416], [5.08, 6.735, 12.497], [2.86, 1.398, 12.331], [6.573, 4.87, 8.397], [2.074, 9.091, 7.482], [9.846, 0.638, 15.782], [5.158, 1.057, 11.036], [0.787, 10.488, 11.462], [3.94, 0.954, 16.334], [9.69, 10.435, 11.742], [6.244, 4.941, 6.79], [4.938, 7.596, 6.832], [1.471, 7.997, 8.477], [6.199, 8.6, 7.104], [1.042, 6.544, 5.953], [1.518, 5.007, 5.669], [0.704, 3.779, 6.389], [9.765, 9.232, 20.577], [3.353, 0.092, 19.38], [6.274, 6.526, 23.013], [9.774, 4.003, 22.824], [6.42, 4.187, 20.736], [8.023, 5.411, 23.306], [8.019, 9.29, 24.759], [7.899, 10.343, 21.122], [6.273, 4.002, 22.822], [8.047, 5.134, 21.228], [2.773, 6.526, 23.015], [7.74, 2.683, 20.536], [4.523, 5.412, 23.305], [1.022, 0.164, 23.291], [8.026, 6.851, 24.826], [3.839, 2.291, 20.629], [9.772, 1.283, 23.005], [5.09, 7.648, 17.848], [9.372, 10.231, 18.965], [1.631, 0.921, 17.492], [4.512, 5.067, 21.126], [4.52, 9.291, 24.763], [4.523, 6.85, 24.829], [0.781, 7.883, 20.587], [6.27, 9.254, 22.81], [4.521, 4.037, 24.774], [9.773, 6.529, 23.004], [4.521, 1.595, 24.82], [9.773, 9.257, 22.808], [6.274, 8.001, 24.396], [4.346, 6.452, 19.361], [2.787, 5.103, 19.152], [2.773, 9.252, 22.809], [8.266, 6.403, 18.612], [9.69, 3.655, 20.578], [0.942, 2.745, 20.648], [8.089, 7.772, 20.308], [1.022, 5.411, 23.304], [9.773, 7.999, 24.391], [1.024, 4.037, 24.776], [1.022, 1.595, 24.822], [10.029, 7.449, 18.189], [2.773, 8.0, 24.396], [2.772, 1.278, 23.004], [7.515, 7.861, 17.355], [7.833, 1.041, 19.189], [9.773, 2.745, 24.403], [6.272, 2.744, 24.402], [7.266, 1.241, 17.344], [10.438, 2.005, 17.211], [8.021, 4.037, 24.778], [1.042, 5.284, 21.132], [2.771, 4.002, 22.82], [6.295, 5.625, 19.287], [5.913, 9.564, 16.392], [4.521, 0.162, 23.29], [1.018, 6.85, 24.826], [6.272, 1.278, 23.007], [6.03, 1.096, 15.86], [2.524, 3.859, 20.749], [8.022, 1.595, 24.824], [2.57, 9.064, 20.608], [1.016, 10.296, 21.146], [6.412, 9.505, 18.875], [9.778, 5.125, 19.209], [1.021, 9.29, 24.762], [1.015, 6.372, 19.207], [8.022, 0.165, 23.29], [4.621, 7.903, 20.745], [1.886, 1.594, 15.132], [6.452, 8.814, 20.802], [2.772, 2.744, 24.4], [2.673, 7.676, 19.104], [9.476, 2.325, 18.902], [9.515, 0.619, 13.235], [0.188, 8.273, 16.111], [1.081, 3.677, 17.336], [3.323, 3.014, 14.193], [4.821, 0.008, 21.209], [9.084, 9.103, 14.773], [7.899, 4.03, 15.973], [1.357, 6.111, 16.934], [4.946, 1.455, 13.813], [2.075, 9.627, 15.856], [8.411, 4.839, 14.716], [0.673, 4.456, 15.021], [8.972, 0.097, 14.637], [7.534, 0.616, 14.634], [1.571, 4.718, 16.318], [7.8, 5.044, 17.124], [9.045, 3.073, 16.228], [6.593, 3.278, 15.682], [5.65, 1.449, 19.326], [6.214, 8.646, 17.549], [10.268, 6.807, 14.664], [4.405, 0.993, 20.044], [2.417, 0.589, 16.184], [2.985, 4.444, 15.861]]}, "structure_after_r2SCAN": {"cell_angstrom": [10.5, 10.5, 30.0], "elements": "O O Si O Si O O O O O Si Si O O O O O O O Si O O Si O O O O O Si O O O O Si O Si O Si O O Si O O O Si O O O Si O Si Si Si Si Si O O O O O O O O O Si Si Si Si O Si O Si Hf O O O Hf Hf O O O O O O Hf Hf O O O O O O O O O O O O O O O Hf Hf O O Hf Hf O O Hf Hf O O O Hf O O Hf Hf Hf O Hf O O O O O Hf O O Hf Hf O Hf O O O O Hf Hf O O Hf Hf O O O Y O Y O O P O O O O O P O P O O O O P O P P O", "tags": "00010011011110000011101100110101000001010110010010111111110011111000000011221221212122212111122122222211211112222122112211212112221121111212111211111111111111111111111111", "positions_angstrom": [[3.497, 2.172, 6.269], [4.709, 10.22, 8.596], [0.591, 2.062, 8.631], [7.288, 2.472, 9.4], [2.102, 1.363, 6.279], [1.678, 7.81, 5.171], [0.931, 2.181, 10.231], [3.881, 4.287, 12.648], [9.574, 1.588, 8.287], [8.759, 0.561, 10.541], [6.976, 4.038, 9.767], [9.926, 5.178, 14.082], [5.914, 4.42, 10.939], [1.025, 2.388, 5.614], [9.637, 4.157, 6.362], [4.038, 8.484, 5.823], [7.383, 0.137, 8.238], [5.687, 0.768, 6.429], [4.822, 8.244, 10.486], [4.682, 5.249, 11.674], [10.158, 6.229, 10.34], [10.448, 8.305, 8.904], [4.443, 0.994, 9.524], [8.418, 4.399, 10.407], [1.365, 6.654, 7.552], [8.922, 6.267, 7.983], [8.03, 7.75, 9.918], [2.306, 7.837, 9.828], [2.509, 8.99, 5.929], [9.376, 8.809, 11.827], [2.26, 10.498, 5.404], [2.917, 0.658, 9.906], [4.19, 7.248, 8.2], [8.236, 1.189, 9.106], [9.948, 6.637, 5.637], [6.011, 10.142, 7.57], [7.526, 5.428, 5.942], [3.806, 7.248, 9.742], [5.747, 3.474, 6.344], [4.419, 9.523, 12.686], [4.978, 2.168, 6.884], [8.244, 6.417, 12.136], [10.102, 4.681, 12.539], [4.911, 2.234, 8.527], [9.001, 5.64, 6.491], [6.787, 8.644, 12.16], [5.216, 6.1, 6.304], [1.629, 1.094, 7.828], [9.245, 5.376, 11.364], [0.963, 3.523, 7.991], [5.231, 8.235, 12.041], [9.382, 7.146, 9.233], [1.835, 1.061, 11.002], [4.404, 0.638, 12.409], [8.076, 7.913, 11.549], [3.814, 5.785, 10.398], [5.058, 6.673, 12.496], [2.842, 1.327, 12.292], [6.573, 4.87, 8.397], [2.074, 9.091, 7.482], [9.644, 0.367, 15.722], [5.156, 1.024, 10.999], [0.768, 10.449, 11.423], [3.728, 0.972, 16.071], [9.674, 10.37, 11.687], [6.244, 4.941, 6.79], [4.938, 7.596, 6.832], [1.471, 7.997, 8.477], [6.199, 8.6, 7.104], [1.042, 6.544, 5.953], [1.518, 5.007, 5.669], [0.704, 3.779, 6.389], [9.474, 9.117, 20.3], [3.092, -0.077, 19.065], [5.966, 6.399, 22.737], [9.466, 3.876, 22.547], [6.121, 4.096, 20.455], [7.715, 5.283, 23.029], [7.711, 9.162, 24.483], [7.599, 10.219, 20.853], [5.966, 3.874, 22.545], [7.734, 5.041, 20.963], [2.465, 6.398, 22.738], [7.426, 2.591, 20.296], [4.215, 5.284, 23.029], [0.714, 0.036, 23.015], [7.718, 6.724, 24.549], [3.482, 2.132, 20.311], [9.464, 1.155, 22.729], [4.755, 7.564, 17.559], [9.125, 10.169, 18.713], [1.446, 0.838, 17.266], [4.216, 4.944, 20.851], [4.213, 9.163, 24.487], [4.215, 6.723, 24.552], [0.481, 7.775, 20.304], [5.962, 9.127, 22.533], [4.213, 3.91, 24.498], [9.465, 6.401, 22.727], [4.213, 1.468, 24.544], [9.465, 9.13, 22.531], [5.966, 7.873, 24.12], [4.054, 6.336, 19.065], [2.505, 4.986, 18.9], [2.465, 9.124, 22.533], [7.994, 6.3, 18.302], [9.397, 3.564, 20.331], [0.637, 2.639, 20.417], [7.804, 7.666, 20.017], [0.714, 5.284, 23.028], [9.465, 7.871, 24.114], [0.716, 3.91, 24.5], [0.714, 1.467, 24.546], [9.758, 7.34, 17.888], [2.465, 7.873, 24.12], [2.464, 1.15, 22.728], [7.184, 7.731, 17.075], [7.554, 0.951, 18.97], [9.465, 2.617, 24.127], [5.964, 2.616, 24.125], [7.058, 1.193, 17.128], [10.2, 1.836, 17.063], [7.714, 3.909, 24.501], [0.748, 5.166, 20.868], [2.463, 3.874, 22.544], [6.014, 5.518, 18.983], [5.623, 9.486, 16.141], [4.213, 0.034, 23.013], [0.71, 6.722, 24.549], [5.964, 1.151, 22.731], [5.851, 0.997, 15.627], [2.232, 3.733, 20.479], [7.714, 1.468, 24.548], [2.279, 8.947, 20.332], [0.728, 10.175, 20.872], [6.119, 9.383, 18.608], [9.483, 5.041, 18.973], [0.713, 9.162, 24.486], [0.723, 6.247, 18.946], [7.714, 0.037, 23.014], [4.351, 7.764, 20.466], [1.646, 1.537, 14.912], [6.162, 8.684, 20.523], [2.465, 2.616, 24.123], [2.382, 7.562, 18.847], [9.187, 2.247, 18.699], [9.43, 0.517, 13.184], [0.085, 8.162, 15.864], [0.825, 3.539, 17.202], [3.227, 2.938, 14.127], [4.5, -0.116, 20.932], [8.929, 8.906, 14.558], [7.792, 3.89, 15.684], [1.156, 5.963, 16.762], [4.916, 1.449, 13.699], [1.937, 9.571, 15.615], [8.371, 4.72, 14.475], [0.614, 4.301, 14.859], [8.816, -0.095, 14.508], [7.381, 0.412, 14.483], [1.41, 4.551, 16.209], [7.651, 4.894, 16.839], [8.914, 2.901, 15.95], [6.485, 3.172, 15.356], [5.355, 1.328, 19.068], [5.902, 8.538, 17.278], [10.26, 6.669, 14.438], [4.1, 0.852, 19.748], [2.215, 0.539, 15.945], [2.855, 4.275, 15.861]]}, "notes_on_the_results": {"note": "This is one small cell. Its step scatters from cell to cell by 0.6 to 1.2 V, depending on the layer, so only the mean of many is a prediction. A state's shares are as the DFT code divides it among the atoms, and another division would give other shares. In 26 of the 114 cells in the mean, cutting 3 bonds or fewer would part the two films. The other 88 have a mean shift of −0.44 ± 0.13 V."}, "run_times": ["melt and quench of 2 cells with the learned potential PET-MAD, 64 runs (170 atoms): 2,610 to 5,539 s each on 4 vCPUs (AMD EPYC, Intel Xeon).", "r²SCAN relaxation, 128 runs (170 atoms): 126 to 662 s each on 16 vCPUs (AMD EPYC, Intel Xeon).", "HSE06 single point, 3 runs (170 atoms): 481 to 887 s each on 16 vCPUs (AMD EPYC, Intel Xeon)."]}